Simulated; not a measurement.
{"formula": "GaVS2", "space_group": "P-6m2", "property": "electric field gradients and quadrupole couplings", "method": {"name": "r²SCAN", "program": "dft", "known_error": "In our tests on 74 crystals, 83 quadrupole couplings of various elements lay typically 10% from the measured ones, and within 25% four times in five, though small ones can be far off."}, "notes": ["The gradients are for atoms at rest. Vzz is the tensor's principal value of largest size. A coupling is the size of eQVzz/h, for the isotope's tabulated quadrupole moment Q (Stone, IAEA, INDC(NDS)-0833, 2021)."], "caution": "Some of these results are doubtful; see the notes after them.", "structure": {"cell": {"a": 3.141, "c": 8.096}, "sites": [["Ga", "1a", 0, 0, 0], ["V", "1d", "1/3", "2/3", 0.5], ["S", "2g", 0, 0, 0.32]], "relaxed_in": "r²SCAN", "starting_structure": "a guess, made by putting other elements into a structure that a learned potential had relaxed, and scaling its cell"}, "values": {"sites": {"Ga": {"Vzz_1e21_V_per_m2": -0.59, "asymmetry": 0.0, "Vzz_axis": "along c (towards a neighbouring S)", "isotope": "69Ga", "quadrupole_coupling_size_MHz": 2.43, "highest_NQR_line_MHz": 1.22}, "V": {"Vzz_1e21_V_per_m2": -3.42, "asymmetry": 0.0, "isotope": "51V", "quadrupole_coupling_size_MHz": 4.3, "highest_NQR_line_MHz": 0.922}, "S": {"Vzz_1e21_V_per_m2": 1.21, "asymmetry": 0.0, "isotope": "33S", "quadrupole_coupling_size_MHz": 2.04, "highest_NQR_line_MHz": 1.02}}}, "ground_state": {"method": "r²SCAN", "program": "dft", "energy_above_hull_meV_per_atom": 264, "magnetic_order": "none"}, "notes_on_the_results": {"notes": ["By Löwdin's projections, Ga's p orbital along the axis of Vzz holds 0.50 electrons, and the two across it 0.57 each on average. These counts move charge from anions to cations, so they compare only between sites with like neighbours, and to about 0.03 electron. In our tests an imbalance of under 0.2 electron followed the gradient poorly.", "At V and S, a coarser mesh of k-points may change the gradient by up to a quarter, or by 0.04 × 10²¹ V/m² where it is small."]}, "run_times": {"this_property": ["r²SCAN single point with electric field gradients (4 atoms, 18,144 k-points): 13 s on 16 vCPUs (AMD EPYC).", "r²SCAN single point with electric field gradients (4 atoms, 6,760 k-points): 27 s on 4 vCPUs (AMD EPYC).", "r²SCAN single point (4 atoms, 3,969 k-points): 16 s on 4 vCPUs (AMD EPYC).", "Together these used 6.3 vCPU-minutes."]}}